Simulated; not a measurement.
{"formula": "Sb(SeO3)2", "space_group": "R3", "property": "orbital make-up of the electronic states", "method": {"name": "r²SCAN+rVV10, with Löwdin's projections of the states", "program": "our DFT code", "known_error": "In our tests on 61 crystals, our DFT code and VASP agreed within 0.05 eV on a centre and 1 point on a share nine times in ten, but another choice of orbitals often changes a share by 10 to 60% of itself, and typically moves a centre by 0.1 eV, or by 0.3 for an early metal's d and 0.7 for a metal's p."}, "notes": ["Our DFT code projects the states on free atoms' orbitals, made orthogonal by Löwdin's method, and our own script averages over energy, so counts and shares are approximate.", "A shell's centre is the mean energy of the middle 80% of its filled states, over all its element's atoms, and its marks are the means around their 10% and 90% points. Its count includes its share of the bonds, so a formally empty shell has one too.", "What a shell has below the lowest energy that is counted, as in the 2s bands of N, O and F, is left out, so its count can be short.", "Energies are from the Fermi level, and states are counted down to −12 eV, or −17 for Sb 5s. A shell may have gaps between its marks, so its centre is a mean and needn't be a level. Weight in a distant band can pull a mark far out, and the centre too.", "Densities of states are of both spins, and are converged to about 5%, except beside narrow peaks and in dips. Those at the Fermi level are averaged over about 0.1 eV, so beside a steep edge they take in its tail.", "The rest of the states lies in shells that aren't named, such as most elements' outer s, or in no orbital, as between the atoms.", "These states are calculated without spin–orbit coupling, which would split Sb 5p and Se 4p."], "structure": {"cell": {"a": 4.98, "c": 18.724}, "sites": [["Sb", "3a", 0, 0, 0], ["Se", "3a", 0, 0, 0.2253], ["Se", "3a", 0, 0, 0.4419], ["O", "9b", 0.028, 0.6807, 0.9302], ["O", "9b", 0.0287, 0.3475, 0.0701]], "relaxed_in": "r²SCAN+rVV10", "starting_structure": "a calculated one from the Alexandria database"}, "values": {"filled_shells": {"Sb 5s": {"electrons_per_atom": 1.3, "centre_eV": -7.84, "lower_mark_eV": -13.7, "upper_mark_eV": -0.2}, "Sb 5p": {"electrons_per_atom": 1.1, "centre_eV": -6.7, "lower_mark_eV": -8.8, "upper_mark_eV": -3.9}, "Se 4p": {"electrons_per_atom": 2.1, "centre_eV": -6.67, "lower_mark_eV": -8.7, "upper_mark_eV": -2.9}, "O 2p": {"electrons_per_atom": 4.7, "centre_eV": -4.62, "lower_mark_eV": -8.2, "upper_mark_eV": -2.7}}, "states_at_the_fermi_level_per_eV_per_atom": 0.24, "mean_states_per_eV_per_atom_in_ranges_from_the_fermi_level": {"−1.5 to 0 eV": 0.074, "−0.3 to 0 eV": 0.3, "0 to 0.3 eV": 0.17, "0 to 1.5 eV": 0.074}, "shares_at_the_fermi_level_percent": {"O 2p": 39, "Sb 5s": 32, "Se 4p": 16, "Sb 5p": 1, "the rest": 11}, "states_at_the_fermi_level_per_eV_per_atom_of_its_element": {"Sb 5s": 0.68, "Sb 5p": 0.022, "Se 4p": 0.17, "O 2p": 0.14}}, "ground_state": {"method": "r²SCAN+rVV10", "program": "our DFT code", "energy_above_hull_meV_per_atom": 127, "magnetic_order": "none"}, "notes_on_the_results": {"notes": ["Within 1.5 eV of the Fermi level the density of states, per eV and atom and averaged over about 0.1 eV, is highest (0.30) at −0.20 eV. It stays above half of that from −0.38 to +0.23 eV. Unaveraged, it is under 0.002, as in a gap or a very light band, from about −2.12 to −0.42 eV."]}, "run_times": {"this_property": ["Our DFT code, r²SCAN+rVV10 single point with density of states (9 atoms, 9×9×9 k-mesh, 16×16×16 k-mesh for the density of states): 50 s on 16 vCPUs (AMD EPYC)."]}}